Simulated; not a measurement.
{"formula": "Sc2GeTe", "space_group": "R3m", "property": "relaxed structure and formation energy", "method": {"name": "r²SCAN", "program": "dft", "known_error": "On compounds other than oxides and halides in our tests, it missed measured formation enthalpies by 0.06 eV per atom and volumes by 1.6% on average. Its competing phases and elements may have used any of our builds. Put on one zero, their energies agreed within 0.13 meV per atom in nine of ten, but about one magnetic run in fifty ended in another state."}, "notes": ["A learned potential took the relaxation's first steps, and DFT finished it. No distortion of lower symmetry was looked for, except any that an order of spins or orbitals brings, so the crystal may be unstable against one.", "The values with spin–orbit coupling rest on a further run, with no atom moved. All the others leave it out.", "The hull is built from a list of measured and predicted phases of these elements, in the same method. Most of those were relaxed by a learned potential and then loosely by DFT, which in a few left the potential's cell as it was.", "In our tests the cohesive energies of 22 transition metals missed by 0.4 eV per atom on average, and a compound carries its elements' errors in proportion.", "The states at the Fermi level are averaged over about 0.1 eV.", "A label such as Sc1 counts that element's sites, in the structure's order.", "The formation energy is relative to hcp Sc (ferromagnetic in r²SCAN, unlike the real metal; the moments lower that metal by about 40 meV per Sc atom), diamond Ge and trigonal Te."], "caution": "Some of these results are doubtful; see the notes after them.", "structure": {"cell": {"a": 4.006, "c": 20.411}, "sites": [["Sc", "3a", 0, 0, 0], ["Sc", "3a", 0, 0, 0.191], ["Ge", "3a", 0, 0, 0.5931], ["Te", "3a", 0, 0, 0.7634]], "relaxed_in": "r²SCAN", "before_relaxation": {"source": "a calculated one from the Alexandria database", "space_group": "R3m", "cell": {"a": 4.018, "c": 20.335}, "sites": [["Sc", "3a", 0, 0, 0], ["Sc", "3a", 0, 0, 0.1903], ["Ge", "3a", 0, 0, 0.5927], ["Te", "3a", 0, 0, 0.763]]}}, "values": {"formation_energy_eV_per_atom": -1.109, "energy_above_hull_meV_per_atom": 95, "cohesive_energy_eV_per_atom": 4.66, "band_gap_eV": 0.0, "states_at_fermi_level_per_eV_per_atom": 0.16, "unenhanced_sommerfeld_coefficient_mJ_per_K2_per_mol_of_atoms": 0.37, "density_g_per_cm3": 5.1, "volume_Å3_per_atom": 23.64, "magnetic_order": "none", "formation_energy_with_spin_orbit_eV_per_atom": -1.105, "band_gap_with_spin_orbit_eV": 0.0, "states_at_fermi_level_with_spin_orbit_per_eV_per_atom": 0.17, "dimensions_of_bonding": 3, "is_polar": true, "nearest_neighbours_Å": {"Sc–Ge": 2.71, "Sc–Te": 3.01}, "neighbours": {"Sc1": "3 Ge at 2.76 Å and 3 Te at 3.04 Å", "Sc2": "3 Ge at 2.71 Å and 3 Te at 3.01 Å", "Ge": "6 Sc (3 at 2.71 and 3 at 2.76 Å) [octahedron, angles 86 to 96°]", "Te": "6 Sc (3 at 3.01 and 3 at 3.04 Å) [TeSc₆ trigonal prism]"}, "shortest_distances_of_other_pairs_Å": {"Sc–Sc": 3.71}, "lowest_mixture_of_other_formulas": [{"formula": "Sc3GeTe2", "space_group": "Fddd", "share_of_atoms": 0.75, "formation_energy_eV_per_atom": -1.263, "structure_is_from": "Alexandria"}, {"formula": "ScGe", "space_group": "Cmcm", "share_of_atoms": 0.25, "formation_energy_eV_per_atom": -0.895, "structure_is_from": "the Materials Project"}], "energy_above_that_mixture_meV_per_atom": 61}, "notes_on_the_results": {"notes": ["Through its 3 Te, each Sc shares a face with 1 Sc, and corners with 12 Sc (Sc–Te–Sc 82 to 135°). That count leaves out Ge.", "The crystal lies 95 meV per atom above another structure of this formula, one built by analogy with a form of Sc₂CTe, in space group P6_3/mmc. That structure has a formation energy of −1.204 eV per atom and 23.4 Å³ per atom, and is listed with 8 atoms in its primitive cell. On its own mesh of k-points, that structure's gap is zero in r²SCAN.", "No lower state came from starting with parallel spins.", "It has no gap, as the valence and conduction bands overlap, by at least 0.56 eV.", "With spin–orbit coupling it has no gap, as the valence and conduction bands overlap by at least 0.58 eV. Without it there is none, as they overlap by at least 0.56 eV. The two overlaps come from different k-points, so a change in them needn't all be the coupling's."]}, "run_times": {"relaxation_and_ground_state": ["The learned potential PET-MAD, first guess at the structure, which DFT may not use (4 atoms): 13 s on 4 vCPUs (AMD EPYC).", "r²SCAN single point, 4 runs (4 atoms): from 8 s (392 k-points, light settings) to 11 s (392 k-points, spin-polarised, light settings) on 4 vCPUs (AMD EPYC), summing to 37 s.", "r²SCAN relaxation (4 atoms, 500 k-points, 4 steps): 16 s on 4 vCPUs (AMD EPYC).", "r²SCAN relaxation (4 atoms, 2,704 k-points, 5 steps): 19 s on 16 vCPUs (AMD EPYC).", "r²SCAN single point with band energies, 2 runs (4 atoms, 500 k-points): 9 s (bands at 8 k-points) and 13 s (bands at 213 k-points) on 4 vCPUs (AMD EPYC).", "r²SCAN single point with band energies (4 atoms, 500 k-points, bands at 836 k-points): 9 s on 16 vCPUs (AMD EPYC).", "r²SCAN single point with density of states (4 atoms, 1,372 k-points): 22 s on 4 vCPUs (AMD EPYC).", "r²SCAN+SOC single point with density of states (4 atoms, 1,372 k-points): 23 s on 16 vCPUs (AMD EPYC).", "r²SCAN+SOC single point with band energies (4 atoms, 1,372 k-points, bands at 9 k-points): 18 s on 16 vCPUs (AMD EPYC).", "Together these used 26 vCPU-minutes."]}}